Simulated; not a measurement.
{"formula": "Co2ZnAl", "space_group": "P4/mmm", "property": "orbital make-up of the electronic states", "method": {"name": "r²SCAN, with Löwdin's projections of the states", "program": "our DFT code", "known_error": "In our tests on 61 crystals, our DFT code and VASP agreed within 0.05 eV on a centre and 1 point on a share nine times in ten, but another choice of orbitals often changes a share by 10 to 60% of itself, and typically moves a centre by 0.1 eV, or by 0.3 for an early metal's d and 0.7 for a metal's p."}, "notes": ["Our DFT code projects the states on free atoms' orbitals, made orthogonal by Löwdin's method, and our own script averages over energy, so counts and shares are approximate.", "A shell's centre is the mean energy of the middle 80% of its filled states, over all its element's atoms, and its marks are the means around their 10% and 90% points. Its count includes its share of the bonds, so a formally empty shell has one too.", "In our tests against measurement (in arXiv:1505.05245 and arXiv:2007.11150), r²SCAN put the d states of Zn and Cd 1.6 to 3.2 eV too high.", "Energies are from the Fermi level, and states are counted down to −12 eV, or −17 for Zn 3d and Al 3p. A shell may have gaps between its marks, so its centre is a mean and needn't be a level. Weight in a distant band can pull a mark far out, and the centre too.", "Densities of states are of both spins, and are converged to about 5%, except beside narrow peaks and in dips. Those at the Fermi level are averaged over about 0.1 eV, so beside a steep edge they take in its tail.", "The rest of the states lies in shells that aren't named, such as most elements' outer s, or in no orbital, as between the atoms. Most metals' empty p shells aren't projected on, so their neighbours' counts and shares take in part of that weight.", "The remaining notes are on the crystal's structure and ground state.", "r²SCAN puts the magnetic metals Cr, Fe and Co too low in energy beside many of their compounds, so one that has been made can seem unstable, most of all where that element is among its competing phases.", "r²SCAN can give a metal moments that are too large, or that the real one lacks, and can choose the wrong order."], "structure": {"cell": {"a": 2.834, "c": 5.736}, "sites": [["Co", "2g", 0, 0, 0.2533], ["Zn", "1c", 0.5, 0.5, 0], ["Al", "1d", 0.5, 0.5, 0.5]], "relaxed_in": "r²SCAN", "starting_structure": "a calculated one from the Alexandria database"}, "values": {"filled_shells": {"Co 3d": {"electrons_per_atom": 8.1, "centre_eV": -1.62, "lower_mark_eV": -3.6, "upper_mark_eV": -0.5}, "Zn 3d": {"electrons_per_atom": 9.9, "centre_eV": -7.16, "lower_mark_eV": -7.6, "upper_mark_eV": -6.4}, "Al 3p": {"electrons_per_atom": 2.5, "centre_eV": -4.08, "lower_mark_eV": -7.9, "upper_mark_eV": -1.2}}, "states_at_the_fermi_level_per_eV_per_atom": 0.44, "mean_states_per_eV_per_atom_in_ranges_from_the_fermi_level": {"−1.5 to 0 eV": 1.52, "−0.3 to 0 eV": 0.58, "0 to 0.3 eV": 0.35, "0 to 1.5 eV": 0.44}, "shares_at_the_fermi_level_percent": {"Co 3d": 77, "Al 3p": 8, "Zn 3d": 1, "the rest": 14}, "states_at_the_fermi_level_per_eV_per_atom_of_its_element": {"Co 3d": 0.68, "Zn 3d": 0.025, "Al 3p": 0.14}}, "ground_state": {"method": "r²SCAN", "program": "our DFT code", "energy_above_hull_meV_per_atom": 88, "magnetic_order": "antiferromagnetic"}, "notes_on_the_results": {"notes": ["Within 1.5 eV of the Fermi level the density of states, per eV and atom and averaged over about 0.1 eV, is highest (2.42) at −0.65 eV. It stays above half of that from −1.78 to −0.43 eV, which reaches beyond those 1.5 eV. Within 1.5 eV of the Fermi level it is lowest (0.22) at +0.50 eV."]}, "run_times": {"this_property": ["Our DFT code, r²SCAN single point with density of states (8 atoms, 9×9×9 k-mesh, 17×17×17 k-mesh for the density of states, spin-polarised): 29 s on 16 vCPUs (AMD EPYC)."]}}